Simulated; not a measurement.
{"formula": "C16H15N3O2", "space_group": "P-1", "property": "relaxed structure and formation energy", "method": {"name": "r²SCAN+rVV10", "program": "dft", "known_error": "On molecular and organic crystals with hydrogen in our tests, none with a Hubbard U, it put 14 formation energies 0.1 eV per atom below their measured enthalpies, and made volumes 5% too small, on average. Its competing phases and elements may have used any of our builds. Put on one zero, their energies agreed within 0.13 meV per atom in nine of ten, but about one magnetic run in fifty ended in another state."}, "notes": ["The hull is built from a list of measured and predicted phases of these elements, in the same method. Most of those were relaxed by a learned potential and then loosely by DFT, which in a few left the potential's cell as it was.", "The formation energy leaves out zero-point energy, which matters with so much hydrogen, and in our tests those of compounds rich in N–H bonds lay 0.06 to 0.19 eV per atom below their measured enthalpies.", "The cohesive energy is relative to free atoms, and not to free molecules.", "An organic compound can lie far above the hull and still keep, since its bonds change only over high barriers.", "The groups are judged by their atoms' distances, and leave out bonds to metals.", "A label such as C1 counts that element's sites, in the structure's order.", "The formation energy is relative to graphite, H₂ molecules, O₂ molecules and N₂ molecules.", "Our list of phases has no other structure of this formula, so none was compared.", "In a crystal of molecules, the gap in r²SCAN+rVV10 was typically 35 to 45% narrower than by G₀W₀ in our tests."], "values": {"formation_energy_eV_per_atom": -0.161, "energy_above_hull_meV_per_atom": 159, "cohesive_energy_eV_per_atom": 5.12, "band_gap_eV": 2.17, "gap_is_direct": false, "least_direct_gap_eV": 2.22, "density_g_per_cm3": 1.48, "volume_Å3_per_atom": 8.78, "magnetic_order": "none", "covalent_groups_of_non_metals_per_formula_unit": {"C16H15N3O2": 1}, "dimensions_of_bonding": 0, "is_polar": false, "nearest_neighbours_Å": {"H–N": 1.03, "C–H": 1.08, "C–O": 1.22, "C–N": 1.33, "C–C": 1.37}, "neighbours": {"C1, C4 and C16": "1 N at 1.33 to 1.41 Å and 2 C at 1.37 to 1.49 Å", "C2, C8, C12, C14 and C15": "1 H at 1.08 Å and 2 C at 1.37 to 1.41 Å (C–C–C 118 to 121°)", "C3, C5 and C7": "3 H at 1.09 Å and 1 C at 1.48 to 1.50 Å", "C6": "2 N at 1.35 and 1.37 Å and 1 C at 1.40 Å", "C9 and C11": "3 C at 1.39 to 1.44 Å", "C10 and C13": "1 O at 1.22 to 1.24 Å, 1 N at 1.39 to 1.43 Å and 1 C at 1.43 to 1.50 Å", "H1, H2, H3, H4, H5, H6, H7, H8, H9, H11, H12, H13, H14 and H15": "1 C at 1.08 to 1.09 Å", "H10": "1 N at 1.03 Å, facing 1 O at 1.77 Å (N–H···O 140°)", "O1 and O2": "1 C at 1.22 to 1.24 Å", "N1": "2 C at 1.33 and 1.35 Å (118° apart)", "N2": "1 H at 1.03 Å and 2 C at 1.35 and 1.37 Å (C–N–C 123°)", "N3": "3 C (1 at 1.39, 1 at 1.41 and 1 at 1.43 Å)"}, "lowest_mixture_of_other_formulas": [{"formula": "C", "share_of_atoms": 0.431}, {"formula": "NH3·H2O", "space_group": "Pbca", "share_of_atoms": 0.389, "formation_energy_eV_per_atom": -0.675}, {"formula": "NH3", "space_group": "P2_13", "share_of_atoms": 0.111, "formation_energy_eV_per_atom": -0.365, "structure_is_from": "the Materials Project"}, {"formula": "CH4", "space_group": "I-43m", "share_of_atoms": 0.069, "formation_energy_eV_per_atom": -0.258, "structure_is_from": "the Materials Project"}], "energy_above_that_mixture_meV_per_atom": 159}, "structure": {"cell": {"a": 8.64, "b": 8.875, "c": 9.263, "alpha": 91.26, "beta": 115.35, "gamma": 98.49}, "sites": [["C", "2i", 0.0026, 0.2534, 0.1483], ["C", "2i", 0.0157, 0.2762, 0.0038], ["C", "2i", 0.0816, 0.8217, 0.2858], ["C", "2i", 0.085, 0.8275, 0.1271], ["C", "2i", 0.1156, 0.3603, 0.294], ["C", "2i", 0.2059, 0.9615, 0.9679], ["C", "2i", 0.2714, 0.5947, 0.6563], ["C", "2i", 0.3094, 0.0742, 0.6791], ["C", "2i", 0.3241, 0.0867, 0.9653], ["C", "2i", 0.3226, 0.5929, 0.8323], ["C", "2i", 0.3682, 0.1332, 0.838], ["C", "2i", 0.3803, 0.1477, 0.5844], ["C", "2i", 0.4278, 0.1915, 0.1041], ["C", "2i", 0.4321, 0.6601, 0.1957], ["C", "2i", 0.4935, 0.7209, 0.3546], ["C", "2i", 0.4988, 0.2653, 0.8989], ["H", "2i", 0.0101, 0.2777, 0.7163], ["H", "2i", 0.0414, 0.925, 0.3149], ["H", "2i", 0.0856, 0.4756, 0.273], ["H", "2i", 0.0965, 0.3226, 0.397], ["H", "2i", 0.1052, 0.37, -0.005], ["H", "2i", 0.212, 0.8174, 0.379], ["H", "2i", 0.1478, 0.5173, 0.5947], ["H", "2i", 0.2103, 0.9726, 0.6321], ["H", "2i", 0.2521, 0.3647, 0.3193], ["H", "2i", 0.2743, 0.0268, 0.2014], ["H", "2i", 0.261, 0.7099, 0.6194], ["H", "2i", 0.3366, 0.1036, 0.4608], ["H", "2i", 0.3347, 0.5581, 0.1481], ["H", "2i", 0.3685, 0.555, 0.6262], ["H", "2i", 0.4427, 0.6646, 0.4319], ["O", "2i", 0.242, 0.5017, 0.883], ["O", "2i", 0.4262, 0.197, 0.2375], ["N", "2i", 0.106, 0.8618, 0.8378], ["N", "2i", 0.1924, 0.9442, 0.1094], ["N", "2i", 0.4608, 0.7013, 0.9376]], "relaxed_in": "r²SCAN+rVV10", "before_relaxation": {"source": "a measured one from the Crystallography Open Database", "space_group": "P-1", "cell": {"a": 8.73, "b": 8.983, "c": 9.277, "alpha": 91.26, "beta": 113.66, "gamma": 99.15}, "sites": [["C", "2i", 0.0022, 0.2534, 0.1475], ["C", "2i", 0.0194, 0.2759, 0.0049], ["C", "2i", 0.0708, 0.8173, 0.2807], ["C", "2i", 0.0772, 0.8241, 0.1236], ["C", "2i", 0.1099, 0.358, 0.2912], ["C", "2i", 0.2035, 0.9578, 0.9677], ["C", "2i", 0.2927, 0.597, 0.6655], ["C", "2i", 0.3143, 0.0711, 0.6824], ["C", "2i", 0.3219, 0.0807, 0.965], ["C", "2i", 0.3342, 0.6003, 0.8377], ["C", "2i", 0.3691, 0.1275, 0.8383], ["C", "2i", 0.387, 0.1438, 0.5888], ["C", "2i", 0.4217, 0.1834, 0.1006], ["C", "2i", 0.4316, 0.6684, 0.1955], ["C", "2i", 0.4895, 0.7273, 0.3512], ["C", "2i", 0.4972, 0.2571, 0.8983], ["H", "2i", 0.012, 0.266, 0.719], ["H", "2i", 0.039, 0.9082, 0.307], ["H", "2i", 0.088, 0.456, 0.266], ["H", "2i", 0.091, 0.329, 0.384], ["H", "2i", 0.1, 0.3614, 0.003], ["H", "2i", 0.18, 0.8081, 0.361], ["H", "2i", 0.189, 0.529, 0.609], ["H", "2i", 0.2254, 0.9805, 0.6404], ["H", "2i", 0.228, 0.363, 0.312], ["H", "2i", 0.2571, 0.0078, 0.1866], ["H", "2i", 0.276, 0.697, 0.628], ["H", "2i", 0.347, 0.1056, 0.4771], ["H", "2i", 0.347, 0.578, 0.157], ["H", "2i", 0.379, 0.565, 0.639], ["H", "2i", 0.436, 0.6709, 0.4196], ["O", "2i", 0.2522, 0.5118, 0.8885], ["O", "2i", 0.4168, 0.1875, 0.2326], ["N", "2i", 0.1071, 0.8601, 0.8387], ["N", "2i", 0.1861, 0.9396, 0.1066], ["N", "2i", 0.4668, 0.7098, 0.9403]]}}, "measured": ["Measured at 123 K: a = 8.730 Å, b = 8.983 Å, c = 9.277 Å, α = 91.26°, β = 113.66° and γ = 99.15° (Journal of Organic Chemistry, 2004; COD 4021312). The relaxed volume is 3.5% smaller. In the measured cell, the relaxed fractional coordinates put every atom but H within 0.17 Å of its measured place, and every H within 0.33 Å. A measured place of H is often rough, above all where it was found with X-rays, which hardly see H and put it too near the atom that it is bonded to."], "notes_on_the_results": {"notes": ["DFT reaches this structure both by itself and after a learned potential has taken the relaxation's first steps. No distortion of lower symmetry was looked for, except any that an order of spins or orbitals brings, so the crystal may be unstable against one.", "The strongest bonds, judged by their lengths, form separate C₁₆H₁₅O₂N₃ groups, and the shortest contact between those is H–O at 2.13 Å. Between atoms other than H it is C–O at 3.15 Å.", "No moments survive from a start with parallel spins.", "The band gap is indirect, from the zone-boundary point k = (0.5, 0, 0) to the zone-boundary point k = (0, 0, 0.5). The least direct gap lies at a point near k = (0.13, 0, 0.37). Here k is in the reciprocal axes of the conventional cell."]}, "run_times": {"relaxation_and_ground_state": ["The learned potential PET-MAD, first guess at the structure, which DFT may not use (72 atoms): 31 s on 4 vCPUs (Intel Xeon).", "r²SCAN+rVV10 single point, 2 runs (72 atoms, 18 k-points, spin-polarised): 14 to 26 s each on 16 vCPUs (Intel Xeon).", "r²SCAN+rVV10 relaxation, 5 runs (72 atoms): from 17 s (18 k-points, 2 steps) to 39 s (75 k-points, 2 steps) on 16 vCPUs, summing to 2.4 min.", "r²SCAN+rVV10 single point with band energies, 2 runs (72 atoms, 18 k-points): 11 s (bands at 44 k-points) and 17 s (bands at 98 k-points) on 16 vCPUs (AMD EPYC).", "Together these used 58 vCPU-minutes."]}}